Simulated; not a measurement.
{"formula": "Gd3BiO4Cl4", "space_group": "Amm2", "property": "Mössbauer parameters", "of": {"nucleus": "155Gd"}, "method": {"name": "r²SCAN", "program": "dft", "known_error": "In our tests its isomer shifts missed 17 measured ones by 0.02 mm/s on average, of a range of 0.7."}, "notes": ["The parameters are for atoms at rest. Velocities are for the γ ray of 86.5 keV. The coupling is eQVzz, for the ground level's tabulated quadrupole moment Q of +1270 mb (Stone, IAEA, INDC(NDS)-0833, 2021). A site's number counts its element's sites in the structure's order.", "The isomer shift is against a source in SmPd₃, from the density at the nucleus by a straight line that is fitted to the measured shifts of 17 sites. Thirteen of those sites are in closely related silicides, and none is in an oxide. In our tests on three metals, Vzz was 0.4 to 1.6 times the measured one.", "Spin–orbit coupling is left out, which can move the gradients at and beside Gd and Bi. In our tests it moved some heavy elements' by next to nothing, and Bi's in Bi₂Se₃ by over half.", "The gradients are those of the magnetic state, whose order, uneven filling of the orbitals or slight distortion can give a site a gradient or an asymmetry that the structure's symmetry forbids.", "The remaining notes are on the crystal's structure and ground state.", "With spin–orbit coupling a gap in r²SCAN is usually too narrow, so it needn't be nearer the real one than the gap without.", "r²SCAN can choose the wrong magnetic order, or give one to a crystal that really has none."], "caution": "The crystal's structure or ground state is in some doubt; see the notes after the results.", "structure": {"cell": {"a": 3.901, "b": 7.824, "c": 14.085}, "sites": [["Gd", "2a", 0, 0, 0], ["Gd", "4e", 0.5, 0.2464, 0.1716], ["Bi", "2a", 0, 0, 0.5052], ["O", "2b", 0.5, 0, 0.0863], ["O", "2b", 0.5, 0, 0.5864], ["O", "4d", 0, 0.247, 0.5859], ["Cl", "2a", 0, 0, 0.2617], ["Cl", "2a", 0, 0, 0.7606], ["Cl", "4e", 0.5, 0.2314, 0.8997]], "relaxed_in": "r²SCAN", "starting_structure": "a calculated one, made by putting other elements into a structure from the Materials Project or the Crystallography Open Database and relaxing it with the learned potential PET-OMat"}, "values": {"sites": {"Gd1": {"isomer_shift_mm_per_s": 0.56, "quadrupole_coupling_mm_per_s": 5.21, "Vzz_1e21_V_per_m2": 11.8, "asymmetry": 0.34, "Vzz_axis": "along c"}, "Gd2": {"isomer_shift_mm_per_s": 0.54, "quadrupole_coupling_mm_per_s": 4.23, "Vzz_1e21_V_per_m2": 9.61, "asymmetry": 0.04, "Vzz_axis": "at 63° to its shortest bond (to O)"}}, "mean_isomer_shift_mm_per_s": 0.55}, "ground_state": {"method": "r²SCAN", "program": "dft", "energy_above_hull_meV_per_atom": 0, "magnetic_order": "ferrimagnetic", "kind_of_order_is_decided_in_this_method": false}, "notes_on_the_results": {"notes": ["No hyperfine field is given, since in our tests at Eu and Gd its contact part was 3 to 8 times the whole measured field.", "The remaining notes are on the crystal's structure and ground state.", "The magnetic order is undecided, since the lowest states are too close to rank with confidence.", "Without spin–orbit coupling, a wide gap in r²SCAN of an oxide of Bi is typically within about 10% of the measured edge of absorption."]}, "run_times": {"this_property": ["r²SCAN single point with electric field gradients (12 atoms, 168 k-points, spin-polarised): 2.6 min on 4 vCPUs (Intel Xeon)."]}}